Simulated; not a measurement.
{"formula": "YScNpO6", "space_group": "P-31c", "property": "refractive index and optical absorption", "method": {"name": "r²SCAN by independent particles, moved to HSE06's gap, without excitons, local fields, phonons or spin–orbit coupling", "program": "dft", "known_error": "We have no test on magnets, and in our tests on 54 other crystals with direct gaps over 1.2 eV, it missed the refractive index measured below the gap by 3% on average."}, "notes": ["In a magnet one shift for all transitions is crude, and those within an ion's own shell, which colour many such crystals, are missing. With Np, spin–orbit coupling could lower the edge by anything from almost nothing to about 1.2 eV, and no value from this spectrum is corrected for that. If p, d or f levels of Np form a band edge, spin–orbit coupling mixes them, which can brighten a weak or forbidden transition, though not one that parity forbids, and can shrink the spread between polarisations. r²SCAN misplaces the f levels of Np, so the transitions from or to them are unreliable.", "Spin–orbit coupling, which is left out, splits a partly filled f shell, and may change the gap and this spectrum markedly.", "The onsets share the error of HSE06's gap. We have no test on such magnets, and in our tests on four magnetic dioxides of actinides HSE06 missed the measured gap by 0.3 eV on average.", "Coordinates of k are in the reciprocal axes of the conventional cell.", "The remaining notes are on the crystal's structure and ground state.", "A partly filled 5f shell has several states in r²SCAN, and a calculation can end in one that is up to 0.1 eV per atom above the lowest, with another gap and another ranking of the magnetic orders.", "The ground state's moments on neptunium are the spins alone, without the orbital moments that spin–orbit coupling brings. The real moments on neptunium, and their order, may be quite different, or they may vanish.", "r²SCAN puts the filled 5f levels of neptunium too high and the empty ones too low, so the real gap may be much wider than r²SCAN's, as it was by 1.5 to 2 eV in our tests of three dioxides.", "With spin–orbit coupling a gap in r²SCAN is usually too narrow, so it needn't be nearer the real one than the gap without.", "r²SCAN can choose the wrong magnetic order, or give one to a crystal that really has none."], "caution": "The crystal's structure or ground state is in some doubt; see the notes after the results.", "values": {"refractive_index_at_long_wavelengths": 2.06, "electronic_permittivity": 4.22, "refractive_index_at_589_nm": 2.11, "refractive_index_at_589_nm_by_polarisation": {"across c": 2.16, "along c": 1.99}, "birefringence_at_long_wavelengths": 0.157, "birefringence_at_589_nm": 0.172, "abbe_number": 29, "onset_of_direct_absorption_at_1_per_μm_eV": 3.92, "onset_above_band_gap_eV": 0.06, "onset_of_direct_absorption_at_10_per_μm_eV": 4.85, "direct_absorption_at_589_nm_per_μm": 0, "efficiency_of_an_ideal_solar_cell_0.5_μm_thick_by_direct_absorption_percent": 0.1}, "structure": {"cell": {"a": 5.489, "c": 9.483}, "sites": [["Y", "2b", 0, 0, 0], ["Sc", "2c", "1/3", "2/3", 0.25], ["Np", "2d", "2/3", "1/3", 0.25], ["O", "12i", 0.0067, 0.353, 0.6362]], "relaxed_in": "r²SCAN", "starting_structure": "a calculated one from the Alexandria database"}, "ground_state": {"method": "r²SCAN", "program": "dft", "energy_above_hull_meV_per_atom": 32, "magnetic_order": "ferromagnetic", "kind_of_order_is_decided_in_this_method": false}, "notes_on_the_results": {"notes": ["Every transition is moved up by 1.72 eV, which makes the least direct gap 3.87 eV, as in HSE06. That is also its band gap, to within 0.02 eV.", "The transition across r²SCAN's least direct gap, at a point near k = (0.29, 0, 0), is forbidden or nearly so: its Kane energy 2|p|²/m is under 0.01 eV. The first transition at that point whose mean Kane energy is 1 eV or more lies 2.84 eV higher.", "Some polarisation reaches 1 per μm at 3.88 eV, and at 3.99 eV all of them do, a spread of 0.10 eV. By axis, it is first reached at 3.99 eV across c and 3.88 eV along c. In between, the strongest absorption falls back to 1.4 per μm, at 3.98 eV.", "Up to 11 eV, the mean ε₂, smoothed by 0.1 eV, has peaks of 3.4 at 5.8 eV, 4.3 at 6.8 eV and 5.0 at 8.2 eV.", "The remaining notes are on the crystal's structure and ground state.", "The magnetic order is undecided, since the lowest states are too close to rank with confidence."]}, "run_times": {"this_property": ["HSE06 single point with band energies, 2 runs (18 atoms, 48 k-points, bands at 3 k-points, spin-polarised): 97 s to 3.9 min each on 16 vCPUs.", "PBEsol+U single point, 2 runs (18 atoms, 12 k-points, spin-polarised): 9 to 12 s each on 4 vCPUs (Intel Xeon).", "PBEsol+U search for the lowest filling of the orbitals (18 atoms, 12 k-points, spin-polarised, light settings): 68 s on 4 vCPUs (AMD EPYC).", "r²SCAN single point with independent-particle optics, 2 runs (18 atoms, 196 k-points, spin-polarised): 16 s (1 k-point for the optics, 70 empty bands) and 18 min (98 empty bands, k·p interpolation between the k-points) on 16 vCPUs.", "Together these used 6.5 vCPU-hours."]}}